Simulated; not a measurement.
{"formula": "HfNb2Mn", "space_group": "Immm", "property": "electric field gradients and quadrupole couplings", "method": {"name": "r²SCAN", "program": "dft", "known_error": "In our tests on 74 crystals, 83 quadrupole couplings of various elements lay typically 10% from the measured ones, and within 25% four times in five, though small ones can be far off."}, "notes": ["The gradients are for atoms at rest. Vzz is the tensor's principal value of largest size. A coupling is the size of eQVzz/h, for the isotope's tabulated quadrupole moment Q (Stone, IAEA, INDC(NDS)-0833, 2021).", "Spin–orbit coupling is left out, which can move the gradients at and beside Hf. In our tests it moved some heavy elements' by next to nothing, and Bi's in Bi₂Se₃ by over half."], "caution": "Some of these results are doubtful; see the notes after them.", "structure": {"cell": {"a": 3.204, "b": 4.488, "c": 9.398}, "sites": [["Hf", "2a", 0, 0, 0], ["Nb", "4j", 0.5, 0, 0.2696], ["Mn", "2c", 0.5, 0.5, 0]], "relaxed_in": "r²SCAN", "starting_structure": "a calculated one from the Alexandria database"}, "values": {"sites": {"Hf": {"Vzz_1e21_V_per_m2": -7.51, "asymmetry": 0.9, "isotope": "177Hf", "quadrupole_coupling_size_MHz": 612, "highest_NQR_line_MHz": 120}, "Nb": {"Vzz_1e21_V_per_m2": 3.35, "asymmetry": 0.68, "Vzz_axis": "along b", "isotope": "93Nb", "quadrupole_coupling_size_MHz": 25.9, "highest_NQR_line_MHz": 4.16}, "Mn": {"Vzz_1e21_V_per_m2": 0.96, "asymmetry": 0.17, "isotope": "55Mn", "quadrupole_coupling_size_MHz": 7.65, "highest_NQR_line_MHz": 2.28}}}, "ground_state": {"method": "r²SCAN", "program": "dft", "energy_above_hull_meV_per_atom": 115, "magnetic_order": "none"}, "notes_on_the_results": {"notes": ["By Löwdin's projections, Nb's d orbitals hold 4.42 electrons, and dxy + dx²−y² − (dxz + dyz)/2 − dz² is −0.13, with z along the axis of Vzz. These counts move charge from anions to cations, so they compare only between sites with like neighbours, and to about 0.03 electron. A positive imbalance makes Vzz more positive, but uneven p orbitals, which aren't counted, often outweigh it.", "At Hf and Mn, a coarser mesh of k-points may change the gradient by up to a quarter, or by 0.04 × 10²¹ V/m² where it is small.", "Where the asymmetry is near 1, Vzz's sign and axis say little."]}, "run_times": {"this_property": ["r²SCAN single point with electric field gradients, 2 runs (4 atoms): 14 s (6,000 k-points) and 37 s (15,552 k-points) on 16 vCPUs (AMD EPYC).", "r²SCAN single point (4 atoms, 3,000 k-points): 31 s on 4 vCPUs (AMD EPYC).", "Together these used 16 vCPU-minutes."]}}